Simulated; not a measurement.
{"formula": "La3Ir2In3", "space_group": "P-62m", "property": "optical response and colour of a metal", "method": {"name": "r²SCAN", "program": "dft", "known_error": "In our tests on 21 metals, its reflectance near 633 nm missed the measured one by 4 percentage points in the median, but by 19 to 28 in copper, TiN and AuAl₂, and in an earlier test by 38 in VN."}, "notes": ["The spectrum is that of independent particles, without local fields or spin–orbit coupling. The free electrons' damping isn't calculated, but taken as 0.1 eV. The transitions between bands are smeared by 0.1 eV, and their lifetimes, which would smooth peaks and dips, are left out.", "A reflectance is a flat surface's at normal incidence, and the colour is that of its mirror reflection in daylight. They and ε are means over polarisations. The film is free-standing and has that mean ε, and the sunlight is AM1.5G. The sphere is far smaller than the wavelength, and a value for a range is a mean over photon energy. The dip is the lowest clear local minimum from 390 to 750 nm, and its place is only rough.", "r²SCAN misplaces the f levels of La, so the transitions from or to them are unreliable.", "The lowest plasmon is taken as the first energy at which ε₁ rises through zero with an ε₂ under 2, or under 5 if that zero is sharp. The strongest peak of energy loss can lie far higher. Over 8 eV ε₁ often grazes zero, so the plasmon can be many eV wide, and another zero could have counted. Its energy hasn't been tested against measurement."], "structure": {"cell": {"a": 7.711, "c": 4}, "sites": [["La", "3f", 0.419, 0, 0], ["Ir", "2d", "1/3", "2/3", 0.5], ["In", "3g", 0.7644, 0, 0.5]], "relaxed_in": "r²SCAN", "starting_structure": "a calculated one from the Alexandria database"}, "values": {"unscreened_plasma_energy_of_free_electrons_eV": 3.59, "least_unscreened_plasma_energy_over_polarisations_eV": 3.02, "polarisation_of_plasmon_and_onset": "along c", "lowest_plasmon_eV": 12.31, "interband_onset_eV": null, "reflectance_percent": {"450 nm": 45, "550 nm": 60, "633 nm": 61, "650 nm": 61}, "permittivity_at_633_nm": {"ε1": -6.0, "ε2": 22}, "dip_in_reflectance": {"wavelength_nm": 440, "reflectance_percent": 45}, "interband_ε2": {"0.5 eV": 100, "0.75 eV": 66, "1 eV": 30, "1.25 eV": 23, "1.5 eV": 27, "2 eV": 21, "3 eV": 15, "5 eV": 7.8}, "plasmonic_quality_−ε1/ε2_at_633_nm": 0.28, "colour_CIELAB": {"L*": 81, "a*": 0, "b*": 12, "C*": 12}, "sunlight_absorbed_by_an_opaque_piece_percent": 39, "daylight_through_a_10_nm_film_percent": 27, "width_of_hyperbolic_range_eV": 0.0, "absorption_of_a_small_sphere_in_water_um2_per_um3": {"400 to 700 nm": 17, "700 to 1350 nm": 5.4}, "mean_interband_ε2_from_800_to_2500_nm": 44}, "ground_state": {"method": "r²SCAN", "program": "dft", "energy_above_hull_meV_per_atom": 75, "magnetic_order": "none"}, "notes_on_the_results": {"notes": ["The free electrons' plasma energy is 3.59 eV (3.0 across c and 4.5 along c). The plasmon is given for light polarised along c, where the crystal conducts best. That polarisation's ε₁ first rises through zero at 1.43 eV, but with an ε₂ of 17 that is too damped to count as a plasmon. The lowest zero that is sharp, or has little loss, is the plasmon at 12.31 eV.", "Up to 8 eV, the mean ε₂ of the transitions between bands has a local peak of 15 at 3.0 eV. For light polarised along c, the ε₂ of the transitions between bands is already over 1 at 0.3 eV, the lowest energy that is looked at, so no onset is given. A clear window, in which it stays under 1 just above the plasmon, is looked for only where the plasmon lies under 5 eV.", "At 633 nm, depending on the polarisation, it reflects 62% across c and 58% along c, a contrast of 4 points.", "The absorption of a small sphere of it in water has no strong, clear peak between 0.5 and 5 eV, but rises to 69 μm² per μm³ by 5 eV. The sphere's plasmon needs ε₁ near −3.5 and a small ε₂.", "From 1.44 eV to 1.70 eV, ε₁ is negative for one polarisation and positive for another, and that is the widest of several such stretches. But to count as hyperbolic it has to be larger in size than ε₂ in both, and no such range is 0.05 eV wide. Within that stretch it comes nearest at 1.56 eV, where ε is −4.9 + 31i across c and 3.0 + 20i along c."]}, "run_times": {"this_property": ["r²SCAN single point with independent-particle optics (8 atoms, 396 k-points, 159 bands, k·p interpolation between the k-points): 2.5 min on 4 vCPUs (AMD EPYC)."]}}